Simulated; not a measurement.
{"fragment": "Ti(CH3CH(CH3)O)4", "formula": "TiC12H28O4", "face": "C54-TiSi₂(111)", "about": "Part of a network of reactions for the thermal atomic layer deposition of TiSi2 on itself. The slab was cut from the crystal at rev-vdW-DF2's lattice (a = 4.805, b = 8.267, c = 8.541 Å), and is 6.9 Å thick, with its lowest 42% of atoms held and Si outermost. In rev-vdW-DF2 it had the lowest surface energy of 26 endings of 9 low-index faces that aren't polar, each in its smallest cell, at chemical potentials midway between those of the film's equilibria with its two neighbouring solids. In rev-vdW-DF2's tests of this slab with Cl, CO and an adatom, a finer k-mesh than the energies' moved an energy of adsorption by up to 0.01 eV (1.1%), a wider cell (where the site was the same) by 0.006 eV (0.5%), and more held layers by 0.04 eV (3.5%), where the percentages are of those energies' mean size. The film is taken to be this form of the crystal, though it may grow in another, or be amorphous.", "method": "Plane-wave PAW DFT. rev-vdW-DF2 made the structures and vibrations, from starts that learned potentials proposed, and r²SCAN+rVV10, optB88-vdW and RPBE are single points on those structures. optB88-vdW is close kin to rev-vdW-DF2, so their agreement shows little, and RPBE has no dispersion, so it binds large fragments too weakly. A star marks what is adsorbed. Each fragment is alone in its cell on a clean face, where a film that grows is crowded and rough. Energies are electronic, with no zero-point energy unless they say so. The slab is Ti32Si64, with its lowest 40 atoms held, in a cell of 1.82 nm² by 27.5 Å, with a dipole correction. Its k-mesh is 2×2 shifted for structures and 2×2 shifted for energies, which are extrapolated from a Gaussian smearing of 0.2 eV. Each energy had a search for lower electronic states. rev-vdW-DF2's also tested for a magnet, and the other methods have spin only where it found one. Free molecules and solids were relaxed in rev-vdW-DF2 too, in cells and meshes of their own, and each method has one cutoff for them and the slab. Atoms count as bonded within 1.22 times the sum of their covalent radii plus 0.1 Å, and hollows of different stacking aren't told apart. Wavenumbers are with the slab held still, so by the reduced mass the stretch of a bond to one of its atoms is too low, by up to about half where that atom is much the lighter.", "search": "The learned potential PET-MAD relaxed 112 starts, which were made by bringing the free molecule down onto the face, so a form that lies behind a barrier isn't among them. It then tried 96 changes to the lowest. Another learned potential relaxed 144 more starts. DFT relaxed 6 of the proposed structures. Its state came from none of those searches' starts, but from a second search or a saddle's descent.", "known_errors": ["Against 9 binding energies of H, O and small molecules on Ru, Rh and Ir, derived from measurements, the mean absolute error was 0.33 eV (29% of the mean size) in rev-vdW-DF2, 0.49 (43%) in r²SCAN+rVV10, 0.33 (29%) in optB88-vdW and 0.29 (25%) in RPBE. In rev-vdW-DF2, all of them were too strong. RPBE's error is mostly that of NH₃ and two alkanes, which it binds too weakly or not at all. In rev-vdW-DF2, 7 differences between them of over 0.2 eV (0.61 on average) were 25% off, and 100% had the right sign. So rev-vdW-DF2 missed our pass mark (0.2 eV and 25%, with differences under 50% off and 85% right in sign). Trends between faces are barely tested. No measured case had a halogen, a precursor or a large ligand, or was on Mo or a compound.", "In all 26 whole reactions that were checked against tabulated enthalpies (of metal halides, carbonyls and RuO₄), all four methods put the way from the gaseous precursor to the film too far uphill, by a mean 1.6 to 1.9 eV a molecule (47% to 57% of the mean size). Their spread doesn't show this error, and how it's shared among the steps is unknown.", "A random 75 early fragments were searched again, about three times as hard and from another seed. In rev-vdW-DF2 that found a state over 0.1 eV lower (3% of a mean formation energy) in 6 of them, by at most 0.8 eV. The larger ones among them had had about 50 to 65 starts on PET-MAD, where later ones have 112."], "adsorption_energy_eV": {"reaction": "Ti(CH3CH(CH3)O)4(g) → Ti(CH3CH(CH3)O)4*", "rev-vdW-DF2": -1.92, "r²SCAN+rVV10": -2.08, "optB88-vdW": -2.16, "RPBE": 0.31, "range": "2.47 eV, 153% of their mean size (0.24 eV without RPBE)", "signs": "differ, but only by RPBE's"}, "formation_energy_eV": {"reaction": "Ti(solid) + 12 CH4(g) + 4 H2O(g) → Ti(CH3CH(CH3)O)4* + 14 H2(g)", "rev-vdW-DF2": 2.32, "r²SCAN+rVV10": 3.0, "optB88-vdW": 1.63, "RPBE": 7.07, "range": "5.44 eV, 155% of their mean size (1.37 eV without RPBE)", "signs": "agree"}, "desorption": {"about": "Whole, by detailed balance with an ideal gas, assuming that every collision sticks with no barrier, on 15 sites a nm². It may react sooner. The adsorbate's atoms vibrate harmonically on a rigid slab, with imaginary modes and those under 50 cm⁻¹ raised to that, which understates the entropy of what is loosely bound.", "°C": [200, 300, 400], "rev-vdW-DF2_zero_point_change_on_adsorbing_eV": 0.03, "free_energy_of_adsorption_at_10_Pa_eV": {"rev-vdW-DF2": [-0.23, 0.12, 0.46], "r²SCAN+rVV10": [-0.38, -0.04, 0.3], "optB88-vdW": [-0.47, -0.12, 0.22]}, "log10_rate_constant_per_s": {"rev-vdW-DF2": [1.3, 4.7, 7.0], "r²SCAN+rVV10": [-0.4, 3.3, 5.9], "optB88-vdW": [-1.3, 2.5, 5.2], "range": [2.6, 2.2, 1.8]}, "unbound_at_this_structure_or_too_weakly_bound_for_a_rate_in": ["RPBE"]}, "in_rev-vdW-DF2": {"bonded": "Ti to 2 Si and 1 Ti; O to 1 Si (×2)", "bonds_to_the_slab_Å": {"Ti1–Si(s)": [2.86, 3.03], "Ti1–Ti(s)": [2.95], "O12–Si(s)": [1.76], "O45–Si(s)": [1.74]}, "own_bonds_Å": {"C2–C6": 1.52, "C6–C8": 1.52, "Ti1–O12": 2.08, "C6–O12": 1.47, "C13–C17": 1.52, "C17–C19": 1.52, "Ti1–O23": 1.8, "C17–O23": 1.42, "C24–C28": 1.52, "C28–C30": 1.53, "Ti1–O34": 1.8, "C28–O34": 1.42, "C35–C39": 1.52, "C39–C41": 1.52, "Ti1–O45": 2.11, "C39–O45": 1.47}, "bader_charge_e": -0.8, "bader_charges_e": {"Ti1": 1.87, "C2": 0.01, "C6": 0.44, "C8": 0.02, "O12": -1.33, "C13": 0.02, "C17": 0.52, "C19": 0.03, "O23": -1.08, "C24": 0.02, "C28": 0.53, "C30": 0.02, "O34": -1.08, "C35": 0.02, "C39": 0.45, "C41": 0.02, "O45": -1.34}, "work_function_eV": {"clean": 4.68, "with_it": 3.64}, "d_band_centre_of_the_bonded_atoms_when_clean_eV": 1.13, "largest_move_of_a_slab_atom_Å": 0.33, "wavenumbers_cm-1": "25 34 38 39 53 56 63 70 76 83 86 92 99 107 112 117 125 161 177 192 195 206 224 228 237 242 253 258 265 282 293 309 322 380 387 396 400 408 427 436 442 459 463 541 558 573 602 799 806 841 846 888 893 899 900 902 902 911 911 912 914 978 987 1085 1087 1095 1107 1109 1116 1118 1122 1145 1147 1153 1155 1304 1306 1306 1308 1314 1316 1326 1329 1340 1343 1347 1349 1358 1360 1361 1364 1420 1421 1422 1422 1425 1427 1430 1431 1433 1436 1438 1439 1446 1450 1452 1455 2858 2895 2924 2925 2931 2932 2933 2934 2940 2941 2941 2948 2994 2997 3002 3003 3004 3005 3008 3011 3012 3013 3015 3016 3016 3022 3030 3037", "poses_and_their_eV_above_it_on_the_structures_mesh": [["Ti to 2 Si and 1 Ti; O to 1 Si (×2)", 0.0], ["Ti to 2 Si and 1 Ti; O to 1 Si (×2)", 0.1], ["Ti to 2 Si and 1 Ti; O to 1 Si (×2)", 0.17], ["Ti to 2 Si and 1 Ti; O to 1 Si (×2)", 0.24], ["Ti to 2 Si and 1 Ti; O to 1 Si (×2)", 0.56], ["Ti to 2 Si; O to 1 Si (×2)", 0.81]], "structure_Å": "Ti1 0.00 0.00 1.93; C2 3.48 2.27 3.02; H3 2.72 3.07 2.97; H4 4.17 2.40 2.16; H5 4.07 2.40 3.94; C6 2.85 0.89 3.01; H7 2.20 0.77 3.88; C8 3.87 -0.23 2.97; H9 4.56 -0.10 2.12; H10 4.46 -0.24 3.90; H11 3.37 -1.21 2.86; O12 1.94 0.76 1.86; C13 -1.96 3.24 3.22; H14 -2.40 2.97 2.25; H15 -2.00 4.33 3.33; H16 -2.56 2.78 4.02; C17 -0.52 2.75 3.30; H18 0.09 3.28 2.54; C19 0.08 2.99 4.68; H20 1.12 2.64 4.74; H21 -0.50 2.46 5.45; H22 0.07 4.07 4.92; O23 -0.48 1.36 3.01; C24 1.16 -3.70 3.52; H25 2.22 -3.50 3.33; H26 0.73 -4.16 2.61; H27 1.07 -4.42 4.35; C28 0.42 -2.41 3.87; H29 -0.65 -2.64 4.02; C30 0.97 -1.74 5.13; H31 0.83 -2.40 6.00; H32 2.04 -1.53 5.02; H33 0.44 -0.79 5.32; O34 0.51 -1.51 2.77; C35 -3.28 -2.47 2.95; H36 -3.97 -2.63 2.11; H37 -3.79 -2.76 3.88; H38 -2.40 -3.12 2.80; C39 -2.87 -1.01 3.03; H40 -2.22 -0.84 3.91; C41 -4.06 -0.07 3.09; H42 -4.62 -0.25 4.02; H43 -3.74 0.98 3.07; H44 -4.74 -0.24 2.24; O45 -2.00 -0.67 1.89; Ti(s) -0.07 0.33 -1.00; Si(s) -2.26 -0.33 0.20; Si(s) 2.14 1.23 0.18"}, "run_times": ["a search for a fragment's poses with the learned potential PET-MAD (141 atoms): 2,427 s on 16 vCPUs (Intel Xeon).", "relaxations with a learned potential, and not DFT (141 atoms): 64 s on one shared H100.", "rev-vdW-DF2 relaxation of a slab, 7 runs (96 to 141 atoms): 48 to 1,765 s each on 16 vCPUs (AMD EPYC, Intel Xeon).", "rev-vdW-DF2 single point on a slab, with a search for lower electronic states, 3 runs (96 to 141 atoms): 40 to 223 s each on 16 vCPUs (AMD EPYC).", "r²SCAN+rVV10 single point on a slab, with a search for lower electronic states, 2 runs (96 to 141 atoms): 135 to 279 s each on 16 vCPUs (AMD EPYC, Intel Xeon).", "optB88-vdW single point on a slab, with a search for lower electronic states, 2 runs (96 to 141 atoms): 47 to 49 s each on 16 vCPUs (AMD EPYC).", "RPBE single point on a slab, with a search for lower electronic states, 2 runs (96 to 141 atoms): 27 to 73 s each on 16 vCPUs (AMD EPYC, Intel Xeon).", "rev-vdW-DF2 force constants of an adsorbate by finite differences in the DFT code, 8 runs (141 atoms): 958 to 4,044 s each on 16 vCPUs (AMD EPYC, Intel Xeon)."]}